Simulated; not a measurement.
{"formula": "ZnVMoO4", "space_group": "C2/c", "property": "band gap and magnetic moments under pressure", "method": {"name": "r²SCAN+U (U = 1 eV on V and 2.7 eV on Mo), from cells of slightly less and more volume with the shape and atoms relaxed, at 0 K", "program": "dft", "known_error": "In our tests of r²SCAN on nine mostly stiff crystals without moments, the gap's dE/d ln V was on average 1.0 eV from the measured one and its dE/dP 7 meV per GPa, though a soft crystal's error per GPa can be many times that, and those tests say nothing of a magnet's slopes."}, "notes": ["The remaining notes are on the crystal's structure and ground state.", "The gap in r²SCAN+U may be too narrow, but a U on Mo or W can also open a gap in a crystal that is really a metal.", "r²SCAN+U can choose the wrong magnetic order, or give one to a crystal that really has none.", "With a U, an order of the d orbitals can distort a crystal far more than it really does."], "caution": "Some of these results are doubtful; see the notes after them.", "values": {"gap_slope_with_pressure_meV_per_GPa": -9.0, "gap_slope_with_log_volume_eV": 1.6, "least_direct_gap_slope_with_log_volume_eV": 0.34, "log_moment_slope_with_log_volume": 0.34, "hydrostatic_bulk_modulus_GPa": 178}, "structure": {"cell": {"a": 8.543, "b": 8.617, "c": 6.031, "beta": 134.48}, "sites": [["Zn", "4e", 0, 0.3756, 0.25], ["V", "4c", 0.25, 0.25, 0], ["Mo", "4a", 0, 0, 0], ["O", "8f", 0.0071, 0.2463, 0.9855], ["O", "8f", 0.2447, 0.0164, 0.9933]], "relaxed_in": "r²SCAN+U (U = 1 eV on V and 2.7 eV on Mo)", "starting_structure": "a calculated one from the Alexandria database"}, "ground_state": {"method": "r²SCAN+U", "program": "dft", "energy_above_hull_meV_per_atom": 7, "band_gap_eV": 1.16, "magnetic_order": "antiferromagnetic"}, "notes_on_the_results": {"notes": ["With 2% less and more volume (steps of 0.02 in ln V), and the shape and atoms relaxed, in the same magnetic order, the pressure changes by +3.71 and −3.40 GPa, which is a bulk modulus of 178 GPa. Each 1% of volume changes a by 0.32%, b by 0.26% and c by 0.42%, and the angles too.", "The r²SCAN+U gap changes by −32 meV when squeezed and by +32 meV when stretched, so dE/d ln V is 1.60 eV and dE/dP is −9.0 meV per GPa.", "The least direct gap changes by −7 meV when squeezed and by +7 meV when stretched, so its dE/d ln V is 0.34 eV and its dE/dP is −1.9 meV per GPa.", "The integral of the spin density's size, which is 0.69 μB per atom, changes by −0.69% when squeezed and by +0.66% when stretched, so d ln m/d ln V is 0.34.", "A slope of under 1 eV in the volume is within the method's error, so even its sign is unsure.", "The remaining notes are on the crystal's structure and ground state.", "The crystal's structure is within 0.1 Å of space group Imma.", "The crystal's relaxation began in space group Imma with 14 atoms in the primitive cell, and didn't keep that symmetry.", "A U works against bonds between atoms of Mo or W, and favours moments in their place. In this crystal, atoms of Mo or W have moments, and their polyhedra share edges or faces. Not all such neighbours really bond. But if these do, their moments, their couplings and the gap may be false, and a form with shorter bonds may be more stable. An oxide may also seem much more stable than it is: of 36 with such moments, the U lowered the energy above the hull in 28, and by over 100 meV per atom in 11."]}, "run_times": {"this_property": ["r²SCAN+U relaxation in a fixed cell, 7 runs (14 atoms, 6×6×6 k-mesh, spin-polarised): from 27 s (2 steps) to 87 s (5 steps) on 16 vCPUs (AMD EPYC), summing to 6.1 min.", "r²SCAN+U single point with band energies, 3 runs (14 atoms, 6×6×6 k-mesh, bands at 119 k-points, spin-polarised): 23 to 27 s each on 16 vCPUs (AMD EPYC), summing to 74 s.", "Together these used 2.0 vCPU-hours."]}}